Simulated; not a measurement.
{"formula": "Ti5Fe4Ni", "space_group": "P4/mmm", "property": "orbital make-up of the electronic states", "method": {"name": "r²SCAN, with Löwdin's projections of the states", "program": "our DFT code", "known_error": "In our tests on 61 crystals, our DFT code and VASP agreed within 0.05 eV on a centre and 1 point on a share nine times in ten, but another choice of orbitals often changes a share by 10 to 60% of itself, and typically moves a centre by 0.1 eV, or by 0.3 for an early metal's d and 0.7 for a metal's p."}, "notes": ["Our DFT code projects the states on free atoms' orbitals, made orthogonal by Löwdin's method, and our own script averages over energy, so counts and shares are approximate.", "A shell's centre is the mean energy of the middle 80% of its filled states, over all its element's atoms, and its marks are the means around their 10% and 90% points. Its count includes its share of the bonds, so a formally empty shell has one too.", "Energies are from the Fermi level, and states are counted down to −12 eV, or −17 for Ti 3d. A shell may have gaps between its marks, so its centre is a mean and needn't be a level. Weight in a distant band can pull a mark far out, and the centre too.", "Densities of states are of both spins, and are converged to about 5%, except beside narrow peaks and in dips. Those at the Fermi level are averaged over about 0.1 eV, so beside a steep edge they take in its tail.", "The rest of the states lies in shells that aren't named, such as most elements' outer s, or in no orbital, as between the atoms. Most metals' empty p shells aren't projected on, so their neighbours' counts and shares take in part of that weight.", "The remaining notes are on the crystal's structure and ground state.", "r²SCAN puts the magnetic metals Cr, Fe and Co too low in energy beside many of their compounds, so one that has been made can seem unstable, most of all where that element is among its competing phases.", "r²SCAN can give a metal moments that are too large, or that the real one lacks, and can choose the wrong order."], "values": {"filled_shells": {"Ti 3d": {"electrons_per_atom": 2.9, "centre_eV": -2.24, "lower_mark_eV": -3.9, "upper_mark_eV": -0.8}, "Fe 3d": {"electrons_per_atom": 6.9, "centre_eV": -1.94, "lower_mark_eV": -3.3, "upper_mark_eV": -0.8}, "Ni 3d": {"electrons_per_atom": 8.8, "centre_eV": -2.62, "lower_mark_eV": -3.7, "upper_mark_eV": -1.3}}, "states_at_the_fermi_level_per_eV_per_atom": 0.49, "mean_states_per_eV_per_atom_in_ranges_from_the_fermi_level": {"−1.5 to 0 eV": 1.06, "−0.3 to 0 eV": 0.59, "0 to 0.3 eV": 0.65, "0 to 1.5 eV": 0.97}, "shares_at_the_fermi_level_percent": {"Ti 3d": 39, "Fe 3d": 31, "Ni 3d": 10, "the rest": 20}, "states_at_the_fermi_level_per_eV_per_atom_of_its_element": {"Ti 3d": 0.39, "Fe 3d": 0.38, "Ni 3d": 0.47}}, "structure": {"cell": {"a": 2.97, "c": 14.874}, "sites": [["Ti", "1a", 0, 0, 0], ["Ti", "2g", 0, 0, 0.1986], ["Ti", "2g", 0, 0, 0.3965], ["Fe", "2h", 0.5, 0.5, 0.1], ["Fe", "2h", 0.5, 0.5, 0.3017], ["Ni", "1d", 0.5, 0.5, 0.5]], "relaxed_in": "r²SCAN", "starting_structure": "a calculated one from the Alexandria database"}, "ground_state": {"method": "r²SCAN", "program": "our DFT code", "energy_above_hull_meV_per_atom": 16, "magnetic_order": "ferrimagnetic"}, "notes_on_the_results": {"notes": ["Within 1.5 eV of the Fermi level the density of states, per eV and atom and averaged over about 0.1 eV, is highest (2.00) at the lower end of that range. Within 1.5 eV of the Fermi level it is lowest (0.48) at −0.05 eV."]}, "run_times": {"this_property": ["Our DFT code, r²SCAN single point with density of states (10 atoms, 432 k-points, 2,420-point k-mesh for the density of states, spin-polarised): 48 s on 16 vCPUs (AMD EPYC)."]}}